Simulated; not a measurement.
{"formula": "C10H16AgF6N4P", "space_group": "C2/c", "property": "refractive index and optical absorption", "method": {"name": "r²SCAN+rVV10 by independent particles, moved to HSE06's gap, without excitons, local fields, phonons or spin–orbit coupling", "program": "dft", "known_error": "In our tests on three crystals of molecules or rare-gas atoms the refractive index was 6 to 9% too high, partly because their relaxed cells are denser than the measured ones."}, "notes": ["The onsets rest on HSE06's gap, which is too narrow in such crystals, and leave out excitons, which lower a real edge and so take back much of that error, or reverse it. In our two tests, that gap lay 0.3 and 0.4 eV above the measured edge of absorption.", "Coordinates of k are in the reciprocal axes of the conventional cell.", "The remaining notes are on the crystal's structure and ground state.", "r²SCAN+rVV10 puts Cu's and Ag's filled d levels too high, so such a compound's gap is typically 0.6 to 1.1 eV too narrow, and can close."], "values": {"refractive_index_at_long_wavelengths": 1.65, "electronic_permittivity": 2.71, "refractive_index_at_589_nm": 1.69, "refractive_index_at_589_nm_by_polarisation": {"at 7° from c": 1.62, "nearly perpendicular to the bc plane": 1.71, "along b": 1.72}, "birefringence_at_long_wavelengths": 0.116, "birefringence_at_589_nm": 0.099, "abbe_number": 20, "onset_of_direct_absorption_at_1_per_μm_eV": 3.52, "onset_above_band_gap_eV": 0.0, "onset_of_direct_absorption_at_10_per_μm_eV": 3.52, "direct_absorption_at_589_nm_per_μm": 0, "efficiency_of_an_ideal_solar_cell_0.5_μm_thick_by_direct_absorption_percent": 1.2}, "structure": {"cell": {"a": 11.066, "b": 21.334, "c": 6.722, "beta": 112.53}, "sites": [["Ag", "4a", 0, 0, 0], ["C", "8f", 0.0889, 0.0871, 0.0466], ["C", "8f", 0.109, 0.1535, 0.549], ["C", "8f", 0.1234, 0.1913, 0.0723], ["C", "8f", 0.1825, 0.4488, 0.8493], ["C", "8f", 0.242, 0.1629, 0.1317], ["P", "4e", 0, 0.3564, 0.25], ["N", "8f", 0.0316, 0.1441, 0.0217], ["N", "8f", 0.2184, 0.0994, 0.1137], ["H", "8f", 0.0974, 0.24, 0.0688], ["H", "8f", 0.1277, 0.201, 0.5098], ["H", "8f", 0.1478, 0.449, 0.9807], ["H", "8f", 0.1485, 0.1203, 0.4666], ["H", "8f", 0.1013, 0.4398, 0.6977], ["H", "8f", 0.1569, 0.1461, 0.722], ["H", "8f", 0.1605, 0.3183, 0.8126], ["H", "8f", 0.2266, 0.4939, 0.8426], ["F", "8f", 0.0332, 0.3557, 0.0349], ["F", "8f", 0.1094, 0.3029, 0.3557], ["F", "8f", 0.1091, 0.41, 0.3536]], "relaxed_in": "r²SCAN+rVV10", "starting_structure": "a measured one from the Crystallography Open Database"}, "ground_state": {"method": "r²SCAN+rVV10", "program": "dft", "energy_above_hull_meV_per_atom": 200, "magnetic_order": "none"}, "notes_on_the_results": {"notes": ["Every transition is moved up by 0.86 eV, which makes the least direct gap 3.52 eV, as in HSE06. That is also its band gap.", "The transition across r²SCAN+rVV10's least direct gap, at the zone-boundary point k = (0, 1, 0), is allowed: its Kane energy 2|p|²/m is 2.02 eV, as a mean over polarisations.", "Some polarisation reaches 1 per μm at 3.52 eV, and at 4.49 eV all of them do, a spread of 0.97 eV. The first polarisation lies along c and the last along b, 90° apart.", "Up to 11 eV, the mean ε₂, smoothed by 0.1 eV, has 5 peaks, of which the lowest in energy and the most prominent are 1.1 at 3.6 eV, 2.0 at 6.3 eV, 2.2 at 7.9 eV and 1.7 at 9.3 eV.", "The remaining notes are on the crystal's structure and ground state.", "Its volume ends 8% smaller than in the measured structure from which it began. The calculation leaves out thermal and zero-point expansion."]}, "run_times": {"this_property": ["HSE06 single point with band energies (76 atoms, 16 k-points, bands at 1 k-point): 66 s on 32 vCPUs (Intel Xeon).", "r²SCAN+rVV10 single point with independent-particle optics (76 atoms, 24 k-points, 322 bands, k·p interpolation between the k-points): 1.7 min on 16 vCPUs (Intel Xeon).", "r²SCAN+rVV10 single point with independent-particle optics (76 atoms, 24 k-points, 1 k-point for the optics, 105 empty bands): 25 s on 16 vCPUs (AMD EPYC).", "Together these used 70 vCPU-minutes."]}}